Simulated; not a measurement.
{"material": "AlN with Mg on 12.5% of the cation sites and Hf on 12.5% of the cation sites, with the dopants filling whole columns along c, stress-free", "wanted": "its permittivity, stiffness and piezoelectric constants", "series": ["AlN with 6 Mg on cation sites and 6 Hf on cation sites, in a cell of 48 formula units, stress-free: the dopants' arrangement changes", "AlN with n Mg on cation sites and n Hf on cation sites, in a cell of 48 formula units, with the dopants filling whole columns along c, stress-free: the number n changes"], "method": "Plane-wave PAW DFT in our DFT code, at 0 K, in a neutral periodic cell of 48 formula units, Al36Mg6Hf6N48, with a smooth cutoff centred at 570 eV (510 in HSE06). Structures were searched with the learned potential PET-MAD, and relaxed on the forces of r²SCAN+rVV10. The cell's a and c are relaxed, and it keeps its hexagonal shape. Values in r²SCAN, PBEsol, LDA and HSE06 are each relaxed again in that functional, on its own lattice. Gaps are between the last filled and the first empty level on four k-points that include Γ, after a search for lower electronic states. Optical permittivities and Born charges are by perturbation theory, on k-points that our DFT code refines. The ions' harmonic response, the stiffness and the Berry phases are by finite differences on the k-point (¼, ¼, ¼), and in HSE06 on those four points.", "definitions": "Permittivities are relative and at fixed strain, stiffnesses are at fixed field, and piezoelectric constants are the proper ones. All are those of one domain, with no part from moving walls, hopping defects or a change of phase. Axis 3 is c, from a cation to the anion that it bonds along c, and the tensors are averaged about it. d33f = e33/C33 and e31f = e31 − e33·C13/C33 are a clamped film's, kt² = e33²/(e33² + ε₀·ε33·C33), and the sound speed is the longitudinal one at open circuit. The effective polar frequency is that at which one vibration with all the Born charges' strength would give the ions' part of the permittivity. The shifts are means along axis 3, for a field or a strain along it, and linearity is tested only there. Coordinations are Hoppe's effective ones.", "known_errors": ["Mean errors of r²SCAN+rVV10 against measurements at room temperature, with marks that were set beforehand: undoped wurtzites' stiffness, 5% on 15 values (mark 10%); undoped wurtzites' piezoelectric constants, 17% on 6 values (mark 20%); undoped wurtzites' static permittivity, 8% on 5 values (mark 15%); AlScN's stiffness, 5% on 14 values (mark 10%) and 8% on 6 changes with doping (mark 50%); AlScN's piezoelectric constants e, 10% on 11 values (mark 20%) and 22% on 2 changes with doping (mark 50%); AlScN's piezoelectric constants d, 13% on 7 values (mark 30%); d33 in wurtzite alloys other than AlScN, 57% on 4 values (mark 30%), which misses; their gain in d33, 37% on 6 changes with doping (mark 50%); AlN alloys' coupling, 36% on 7 values (mark 30%) and 65% on 2 changes with doping (mark 50%), which misses; AlN alloys' sound speed, 6% on 5 values (mark 7%) and 20% on 3 changes with doping (mark 50%); AlN alloys' static permittivity, 19% on 8 values (mark 20%); wurtzites' optical permittivity, 12% on 11 values (mark 10%) and 37% on 5 changes with doping (mark 50%), which misses.", "For AlN and its alloys alone, the sizes were off by these amounts: static permittivity −35 to +15% (9 values); constants e −13 to +24% (14 values); constants d −22 to +28% (9 values); coupling −4 to +94% (7 values); stiffness −16 to +14% (19 values); optical permittivity −6 to −3% (3 values).", "Most alloys' measured values are films' or resonators', and laboratories differ by up to about half, so that error may not all be the method's. Strained films, GaN's piezoelectric constants and hosts other than AlN, GaN and ZnO weren't checked against measurements.", "Against denser k-meshes, in three alloys, the semilocal permittivities, stiffnesses and e33 moved by 0.2% at most, and the shears' e by under 2%.", "In 8 polar cells VASP, along our DFT code's patterns of shifts, differed on average by 12.6% in the ions' part of ε33, 1.2% in e33 and 0.3% in C33.", "In 12 nitride alloys, the standard deviation between two or three quasi-random arrangements was 0 to 8% in e33, 1 to 12% in d33f and 0 to 5% in ε33."], "phases": {"wurtzite": {"static_permittivity_33": {"r²SCAN+rVV10": 11.76, "r²SCAN": 11.83, "PBEsol": 12.65, "LDA": 12.31, "HSE06": 11.88}, "static_permittivity_11": {"r²SCAN+rVV10": 8.46, "r²SCAN": 8.48, "PBEsol": 9.0, "LDA": 8.81, "HSE06": 8.39}, "optical_permittivity_33": {"r²SCAN+rVV10": 4.8, "r²SCAN": 4.78, "PBEsol": 5.26, "LDA": 5.17, "HSE06": 4.66}, "optical_permittivity_11": {"r²SCAN+rVV10": 4.58, "r²SCAN": 4.56, "PBEsol": 4.98, "LDA": 4.91, "HSE06": 4.45}, "e33_C_per_m2": {"r²SCAN+rVV10": 2.05, "r²SCAN": 1.99, "PBEsol": 2.14, "LDA": 2.22, "HSE06": 2.06}, "e31_C_per_m2": {"r²SCAN+rVV10": -0.72, "r²SCAN": -0.7, "PBEsol": -0.75, "LDA": -0.78, "HSE06": -0.72}, "e15_C_per_m2": {"r²SCAN+rVV10": -0.27, "r²SCAN": -0.26, "PBEsol": -0.29, "LDA": -0.31, "HSE06": -0.27}, "d33_pm_per_V": {"r²SCAN+rVV10": 10.3, "r²SCAN": 9.9, "PBEsol": 12.3, "LDA": 12.3, "HSE06": 10.6}, "d31_pm_per_V": {"r²SCAN+rVV10": -4.0, "r²SCAN": -3.8, "PBEsol": -4.7, "LDA": -4.7, "HSE06": -4.0}, "d15_pm_per_V": {"r²SCAN+rVV10": -2.5, "r²SCAN": -2.4, "PBEsol": -2.9, "LDA": -2.9, "HSE06": -2.5}, "d33f_pm_per_V": {"r²SCAN+rVV10": 7.08, "r²SCAN": 6.87, "PBEsol": 8.14, "LDA": 8.07, "HSE06": 7.23}, "e31f_C_per_m2": {"r²SCAN+rVV10": -1.55, "r²SCAN": -1.48, "PBEsol": -1.69, "LDA": -1.76, "HSE06": -1.57}, "thickness_coupling_kt2_percent": {"r²SCAN+rVV10": 12.2, "r²SCAN": 11.5, "PBEsol": 13.5, "LDA": 14.1, "HSE06": 12.4}, "C33_GPa": {"r²SCAN+rVV10": 289, "r²SCAN": 289, "PBEsol": 263, "LDA": 275, "HSE06": 285}, "C11_GPa": {"r²SCAN+rVV10": 339, "r²SCAN": 338, "PBEsol": 316, "LDA": 332, "HSE06": 339}, "C12_GPa": {"r²SCAN+rVV10": 145, "r²SCAN": 142, "PBEsol": 141, "LDA": 150, "HSE06": 145}, "C13_GPa": {"r²SCAN+rVV10": 117, "r²SCAN": 114, "PBEsol": 115, "LDA": 122, "HSE06": 117}, "C44_GPa": {"r²SCAN+rVV10": 110, "r²SCAN": 110, "PBEsol": 101, "LDA": 105, "HSE06": 111}, "sound_speed_along_c_km_per_s": {"r²SCAN+rVV10": 8.6, "r²SCAN": 8.59, "PBEsol": 8.29, "LDA": 8.4, "HSE06": 8.56}, "gap_eV": {"r²SCAN+rVV10": 3.95, "r²SCAN": 3.98, "PBEsol": 3.39, "LDA": 3.39, "HSE06": 4.72}, "lattice_constants_A": {"r²SCAN+rVV10": [3.206, 4.992], "r²SCAN": [3.21, 5.002], "PBEsol": [3.215, 4.993], "LDA": [3.189, 4.949], "HSE06": [3.209, 4.987]}, "what_explains_them_in_r²SCAN+rVV10": {"c_over_a": 1.557, "mean_u": 0.3914, "least_and_most_buckling_of_a_column_A": [0.29, 0.63], "volume_per_cation_site_A3": 22.21, "density_g_per_cm3": 4.455, "by_element": {"Al": {"coordination": 4.0, "bond_A": 1.897, "bader_charge_e": 2.5, "born_charge_11_33_e": [2.58, 2.69], "shift_against_N_pm_per_MV_per_cm": 0.24, "shift_against_N_pm_per_percent_of_strain": 1.05}, "Hf": {"coordination": 4.1, "bond_A": 2.059, "bader_charge_e": 2.35, "born_charge_11_33_e": [3.49, 4.19], "shift_against_N_pm_per_MV_per_cm": 0.49, "shift_against_N_pm_per_percent_of_strain": 1.88}, "Mg": {"coordination": 3.9, "bond_A": 2.062, "bader_charge_e": 1.7, "born_charge_11_33_e": [1.86, 2.15], "shift_against_N_pm_per_MV_per_cm": 0.37, "shift_against_N_pm_per_percent_of_strain": 1.25}, "N": {"coordination": 3.9, "bond_A": 1.926, "bader_charge_e": -2.38, "born_charge_11_33_e": [-2.61, -2.81]}}, "largest_shear_stress_that_the_held_shape_leaves_GPa": 0.3, "effective_polar_frequency_11_33_per_cm": [637, 508], "ions'_part_of_the_permittivity_33": {"linear": 6.95, "between fields of ±1 MV/cm": 6.95}, "with_the_ions_clamped": {"e33_C_per_m2": -0.41, "C33_GPa": 418}, "ions'_part_of_e33_C_per_m2": {"linear": 2.45, "between strains of ±0.5%": 2.46}}}}, "changes": {"from": "AlN with Mg on 12.5% of the cation sites and Hf on 12.5% of the cation sites, stress-free", "the wurtzite phase's static permittivity along c": {"r²SCAN+rVV10": -0.21, "r²SCAN": -0.1, "PBEsol": -0.23, "LDA": -0.39, "HSE06": -0.22, "methods_agree_on_the_sign": "yes"}, "the wurtzite phase's e33, in C/m²": {"r²SCAN+rVV10": -0.38, "r²SCAN": -0.35, "PBEsol": -0.4, "LDA": -0.45, "HSE06": -0.4, "methods_agree_on_the_sign": "yes"}, "the wurtzite phase's d33 with its plane clamped, in pm/V": {"r²SCAN+rVV10": -2.81, "r²SCAN": -2.58, "PBEsol": -3.28, "LDA": -3.54, "HSE06": -2.97, "methods_agree_on_the_sign": "yes"}, "the wurtzite phase's thickness coupling kt², in %": {"r²SCAN+rVV10": -6.3, "r²SCAN": -5.8, "PBEsol": -6.7, "LDA": -7.5, "HSE06": -6.6, "methods_agree_on_the_sign": "yes"}, "the wurtzite phase's C33, in GPa": {"r²SCAN+rVV10": 43, "r²SCAN": 41, "PBEsol": 41, "LDA": 45, "HSE06": 43, "methods_agree_on_the_sign": "yes"}}, "r²SCAN+rVV10_structure_of_the_wurtzite_phase": {"cell_A": [[9.617, 0.0, 0.0], [0.0, 11.105, 0.0], [0.0, 0.0, 9.983]], "fractional_positions": {"Al": "0.9923 0.0007 0.0034; 0.1572 0.2498 0.0039; 0.9978 0.1647 0.2516; 0.1580 0.4133 0.2542; 0.9985 0.0002 0.4995; 0.1640 0.2511 0.4973; 0.0025 0.1609 0.7505; 0.1617 0.4120 0.7498; 0.9956 0.5017 0.0076; 0.1551 0.7538 0.0018; 0.9964 0.6694 0.2517; 0.1587 0.9219 0.2554; 0.0032 0.5022 0.4970; 0.1605 0.7560 0.5019; 0.0067 0.6723 0.7505; 0.1586 0.9176 0.7474; 0.5079 0.2433 0.0003; 0.3283 0.1645 0.2548; 0.5021 0.2425 0.5021; 0.3306 0.1701 0.7469; 0.5074 0.7558 0.0058; 0.5044 0.9232 0.2550; 0.5002 0.7585 0.4992; 0.5027 0.9238 0.7478; 0.6749 0.9988 0.0026; 0.8331 0.2451 0.0050; 0.6727 0.1576 0.2515; 0.6702 0.9978 0.4997; 0.8340 0.2430 0.4976; 0.6660 0.1563 0.7494; 0.6737 0.4999 0.0091; 0.8373 0.7526 0.0051; 0.8369 0.9172 0.2516; 0.6696 0.4983 0.4996; 0.8389 0.7537 0.4992; 0.8382 0.9211 0.7504", "Hf": "0.3310 0.0009 0.9846; 0.5013 0.4075 0.2456; 0.3312 0.4986 0.9643; 0.3291 0.6710 0.2422; 0.8400 0.4105 0.7385; 0.6663 0.6736 0.7377", "Mg": "0.3316 0.0014 0.5035; 0.5027 0.4010 0.7481; 0.3310 0.4989 0.5169; 0.3265 0.6788 0.7469; 0.8399 0.4134 0.2572; 0.6735 0.6739 0.2584", "N": "0.9988 0.0030 0.1923; 0.1632 0.2478 0.1932; 0.9997 0.1645 0.4421; 0.1560 0.4127 0.4418; 0.9996 0.0021 0.6912; 0.1620 0.2489 0.6912; 0.9983 0.1634 0.9420; 0.1436 0.4080 0.9411; 0.0102 0.5087 0.1931; 0.1527 0.7613 0.1909; 0.9991 0.6667 0.4422; 0.1538 0.9153 0.4411; 0.0124 0.5095 0.6896; 0.1540 0.7609 0.6891; 0.9981 0.6648 0.9416; 0.1484 0.9138 0.9407; 0.3295 0.9999 0.1951; 0.5021 0.2277 0.1893; 0.3316 0.1791 0.4406; 0.5116 0.4092 0.4511; 0.3287 0.0015 0.7240; 0.5021 0.2285 0.6897; 0.3307 0.1829 0.9412; 0.5168 0.4080 0.9631; 0.3205 0.4911 0.1858; 0.5010 0.7650 0.1917; 0.3318 0.6793 0.4476; 0.5116 0.9175 0.4409; 0.3257 0.4955 0.7366; 0.4968 0.7674 0.6880; 0.3325 0.6845 0.9656; 0.5156 0.9154 0.9404; 0.6710 0.9967 0.1918; 0.8331 0.2373 0.1917; 0.6692 0.1624 0.4417; 0.8366 0.4130 0.4707; 0.6712 0.9955 0.6918; 0.8336 0.2313 0.6907; 0.6698 0.1616 0.9410; 0.8341 0.4143 0.9489; 0.6676 0.5018 0.1944; 0.8457 0.7586 0.1910; 0.6687 0.6678 0.4706; 0.8348 0.9174 0.4427; 0.6666 0.4974 0.6906; 0.8479 0.7590 0.6917; 0.6688 0.6668 0.9490; 0.8342 0.9159 0.9415"}}, "run_times": ["one phase's search with PET-MAD, and its r²SCAN+rVV10 relaxations in our DFT code, 2 runs (96 atoms): 173 to 320 s each on 4 vCPUs (AMD EPYC).", "r²SCAN+rVV10 relaxations and responses to fields and strains, for 1 phase, in our DFT code (96 atoms): 565 s on 16 vCPUs (AMD EPYC).", "the phases relaxed again in r²SCAN, in our DFT code, with steps from PET-MAD (96 atoms): 51 s on 8 vCPUs (Intel Xeon).", "r²SCAN relaxations and responses to fields and strains, for 1 phase, in our DFT code (96 atoms): 508 s on 16 vCPUs (AMD EPYC).", "the phases relaxed again in PBEsol, in our DFT code, with steps from PET-MAD (96 atoms): 37 s on 8 vCPUs (AMD EPYC).", "PBEsol relaxations and responses to fields and strains, for 1 phase, in our DFT code (96 atoms): 502 s on 16 vCPUs (Intel Xeon).", "the phases relaxed again in LDA, in our DFT code, with steps from PET-MAD (96 atoms): 95 s on 8 vCPUs (Intel Xeon).", "LDA relaxations and responses to fields and strains, for 1 phase, in our DFT code (96 atoms): 650 s on 16 vCPUs (Intel Xeon Platinum 8488C).", "HSE06 relaxations and responses to fields and strains, for 1 phase, in our DFT code (96 atoms): 12,018 s on 16 vCPUs (Intel Xeon)."]}